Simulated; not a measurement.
{"formula": "Ti2ReZn", "space_group": "P4/mmm", "property": "orbital make-up of the electronic states", "method": {"name": "r²SCAN, with Löwdin's projections of the states", "program": "our DFT code", "known_error": "In our tests on 61 crystals, our DFT code and VASP agreed within 0.05 eV on a centre and 1 point on a share nine times in ten, but another choice of orbitals often changes a share by 10 to 60% of itself, and typically moves a centre by 0.1 eV, or by 0.3 for an early metal's d and 0.7 for a metal's p."}, "notes": ["Our DFT code projects the states on free atoms' orbitals, made orthogonal by Löwdin's method, and our own script averages over energy, so counts and shares are approximate.", "A shell's centre is the mean energy of the middle 80% of its filled states, over all its element's atoms, and its marks are the means around their 10% and 90% points. Its count includes its share of the bonds, so a formally empty shell has one too.", "In our tests against measurement (in arXiv:1505.05245 and arXiv:2007.11150), r²SCAN put the d states of Zn and Cd 1.6 to 3.2 eV too high.", "Energies are from the Fermi level, and states are counted down to −12 eV, or −17 for Ti 3d and Zn 3d. A shell may have gaps between its marks, so its centre is a mean and needn't be a level. Weight in a distant band can pull a mark far out, and the centre too.", "Densities of states are of both spins, and are converged to about 5%, except beside narrow peaks and in dips. Those at the Fermi level are averaged over about 0.1 eV, so beside a steep edge they take in its tail.", "The rest of the states lies in shells that aren't named, such as most elements' outer s, or in no orbital, as between the atoms. Most metals' empty p shells aren't projected on, so their neighbours' counts and shares take in part of that weight.", "These states are calculated without spin–orbit coupling, which would split Re 5d."], "caution": "The crystal's structure or ground state is in some doubt; see the notes after the results.", "values": {"filled_shells": {"Ti 3d": {"electrons_per_atom": 3.0, "centre_eV": -1.86, "lower_mark_eV": -4.2, "upper_mark_eV": -0.4}, "Re 5d": {"electrons_per_atom": 6.2, "centre_eV": -2.37, "lower_mark_eV": -4.0, "upper_mark_eV": -1.0}, "Zn 3d": {"electrons_per_atom": 9.9, "centre_eV": -7.15, "lower_mark_eV": -7.3, "upper_mark_eV": -7.0}}, "states_at_the_fermi_level_per_eV_per_atom": 0.62, "mean_states_per_eV_per_atom_in_ranges_from_the_fermi_level": {"−1.5 to 0 eV": 0.81, "−0.3 to 0 eV": 0.63, "0 to 0.3 eV": 0.62, "0 to 1.5 eV": 0.71}, "shares_at_the_fermi_level_percent": {"Ti 3d": 69, "Re 5d": 8, "Zn 3d": 1, "the rest": 22}, "states_at_the_fermi_level_per_eV_per_atom_of_its_element": {"Ti 3d": 0.86, "Re 5d": 0.19, "Zn 3d": 0.021}}, "structure": {"cell": {"a": 3.166, "c": 6.078}, "sites": [["Ti", "2g", 0, 0, 0.2394], ["Re", "1c", 0.5, 0.5, 0], ["Zn", "1d", 0.5, 0.5, 0.5]], "relaxed_in": "r²SCAN", "starting_structure": "a calculated one from the Open Quantum Materials Database"}, "ground_state": {"method": "r²SCAN", "program": "our DFT code", "energy_above_hull_meV_per_atom": 0, "magnetic_order": "none"}, "notes_on_the_results": {"notes": ["Within 1.5 eV of the Fermi level the density of states, per eV and atom and averaged over about 0.1 eV, is highest (1.63) at +1.45 eV. Within 1.5 eV of the Fermi level it is lowest (0.25) at +0.55 eV.", "The remaining notes are on the crystal's structure and ground state.", "Learned potentials relaxed some other structures of this formula and put them higher, and DFT didn't calculate them, so one may still be lower."]}, "run_times": {"this_property": ["Our DFT code, r²SCAN single point with density of states (4 atoms, 726 k-points, 4,851-point k-mesh for the density of states): 24 s on 4 vCPUs (Intel Xeon)."]}}